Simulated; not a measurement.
{"formula": "Na3PaSn2S6", "space_group": "C2/m", "property": "phonon spectrum", "method": {"name": "harmonic phonons by finite displacements in r²SCAN", "program": "The DFT code for the forces and phonopy 4.13 for the dynamical matrices, with our own scripts for the force constants, their interpolation and the sums", "known_error": "In our tests of r²SCAN on insulators without moments, the highest optical frequency at Γ, without any longitudinal shift, was typically 1.3% from the measured one (91 crystals) and the entropy at 298 K 1.2% (62), with nine in ten within about 6 and 4%, but one soft polar mode was 30% too low. Those tests had phonopy's usual interpolation, and not this one, which hasn't been tested against measurement. It's least sure for the softest sound waves, which it can make too stiff or too soft, and so for the displacements, above all in layers, chains or molecules."}, "notes": ["The force constants are from frozen waves at 6 distinct wavevectors, on a superlattice that is at least 13 Å across.", "The LO–TO splitting is from Born charges and ε∞ found by perturbation theory with r²SCAN.", "The sums over the modes are given whether or not the crystal survives to each temperature, and leave out anharmonicity and thermal expansion.", "An instability between the calculated wavevectors could be missed, as could a weak one to a uniform strain.", "The Debye temperature is that of a Debye spectrum with the same mean frequency, and can lie far from the usual one, which rests on the sound waves.", "Wavevectors q are in the reciprocal axes of the conventional cell. After ≡ comes the shortest equivalent one.", "The vibrations are calculated without spin–orbit coupling, which can shift them with such heavy atoms.", "The remaining notes are on the crystal's structure and ground state.", "Few compounds of Pa have been made, so a missing competing phase is likelier than usual.", "The gap in r²SCAN is typically 20 to 30% too narrow, by our tests.", "With spin–orbit coupling a gap in r²SCAN is usually too narrow, so it needn't be nearer the real one than the gap without."], "structure": {"cell": {"a": 7.142, "b": 12.379, "c": 6.895, "beta": 110.37}, "sites": [["Na", "2a", 0, 0, 0], ["Na", "4g", 0, 0.3268, 0], ["Pa", "2d", 0, 0.5, 0.5], ["Sn", "4h", 0, 0.1651, 0.5], ["S", "4i", 0.2662, 0, 0.7273], ["S", "8j", 0.2324, 0.3452, 0.7313]], "relaxed_in": "r²SCAN", "starting_structure": "a calculated one from the Alexandria database"}, "values": {"has_imaginary_modes": false, "highest_frequency_cm-1": 324, "optical_frequencies_at_gamma_cm-1": [55, 68, 72, 73, 73, 81, 82, 94, 114, 115, 131, 131, 134, 144, 145, 163, 163, 167, 173, 174, 177, 185, 185, 186, 197, 198, 212, 235, 238, 241, 251, 255, 320], "frequencies_at_zone_boundary_cm-1": {"q = (1, 0, 1/2) ≡ (0, 1, 1/2)": [25, 45, 54, 55, 63, 70, 76, 86, 99, 100, 105, 108, 113, 127, 129, 130, 131, 139, 149, 153, 162, 167, 168, 170, 192, 197, 198, 199, 206, 210, 247, 255, 256, 264, 264, 321], "q = (1/2, 1/2, 1/2)": [29, 47, 52, 56, 61, 66, 76, 86, 89, 95, 102, 104, 112, 121, 129, 131, 145, 145, 149, 159, 168, 170, 171, 179, 181, 186, 196, 204, 207, 209, 238, 250, 256, 257, 281, 322], "q = (1/2, 1/2, 0)": [30, 48, 53, 57, 60, 72, 86, 91, 91, 93, 108, 115, 117, 123, 128, 129, 137, 147, 148, 151, 154, 165, 166, 178, 189, 196, 199, 200, 206, 211, 238, 244, 252, 263, 293, 322], "q = (1, 0, 0) ≡ (0, 1, 0)": [31, 47, 52, 58, 61, 63, 79, 91, 93, 93, 96, 102, 118, 126, 129, 133, 143, 145, 153, 155, 167, 169, 176, 181, 181, 191, 194, 201, 207, 209, 227, 248, 257, 257, 297, 322], "q = (0, 0, 1/2)": [37, 37, 54, 63, 72, 73, 74, 78, 81, 83, 94, 106, 123, 125, 129, 142, 145, 147, 154, 156, 157, 170, 170, 178, 183, 190, 192, 199, 199, 235, 236, 243, 250, 255, 280, 321]}, "dispersion_cm-1": {"(ζ, 0, 0)": {"ζ = 0": [0, 0, 0, 55, 69, 72, 73, 81, 82, 87, 113, 115, 122, 131, 131, 134, 144, 148, 163, 167, 171, 174, 175, 185, 185, 186, 186, 197, 212, 212, 235, 238, 245, 251, 308, 320], "ζ = 1/2*": [26, 54, 58, 60, 67, 69, 79, 83, 90, 106, 109, 113, 119, 122, 123, 134, 136, 146, 148, 150, 159, 165, 175, 179, 185, 189, 201, 203, 204, 209, 237, 237, 254, 267, 293, 322], "ζ = 1": [31, 47, 52, 58, 61, 63, 79, 91, 93, 93, 96, 102, 118, 126, 129, 133, 143, 145, 153, 155, 167, 169, 176, 181, 181, 191, 194, 201, 207, 209, 227, 248, 257, 257, 297, 322]}, "(0, ζ, 0)": {"ζ = 0": [0, 0, 0, 55, 68, 73, 73, 81, 82, 95, 100, 114, 117, 131, 131, 144, 145, 154, 163, 163, 173, 174, 177, 181, 185, 185, 196, 198, 204, 212, 235, 238, 241, 255, 307, 320], "ζ = 1/2*": [26, 35, 52, 59, 65, 70, 71, 81, 87, 96, 101, 116, 117, 120, 128, 142, 143, 146, 154, 165, 166, 172, 176, 181, 182, 184, 199, 202, 204, 211, 231, 245, 247, 256, 302, 322], "ζ = 1": [31, 47, 52, 58, 61, 63, 79, 91, 93, 93, 96, 102, 118, 126, 129, 133, 143, 145, 153, 155, 167, 169, 176, 181, 181, 191, 194, 201, 207, 209, 227, 248, 257, 257, 297, 322]}, "(0, 0, ζ)": {"ζ = 0": [0, 0, 0, 55, 71, 72, 73, 73, 81, 82, 95, 115, 118, 131, 131, 134, 144, 151, 163, 165, 167, 173, 174, 185, 185, 186, 191, 197, 208, 212, 235, 238, 251, 254, 287, 320], "ζ = 1/4*": [27, 28, 43, 58, 73, 73, 74, 76, 79, 81, 96, 112, 118, 128, 130, 139, 145, 147, 160, 163, 166, 167, 170, 186, 186, 188, 190, 195, 196, 230, 236, 238, 250, 254, 284, 321], "ζ = 1/2": [37, 37, 54, 63, 72, 73, 74, 78, 81, 83, 94, 106, 123, 125, 129, 142, 145, 147, 154, 156, 157, 170, 170, 178, 183, 190, 192, 199, 199, 235, 236, 243, 250, 255, 280, 321]}}, "density_of_states": {"bin_width_cm-1": 20, "percent_of_modes": [0, 3, 7, 10, 7, 8, 10, 10, 10, 9, 8, 3, 7, 2, 2, 0, 3]}, "mean_frequency_cm-1": 151, "mean_frequency_by_element_cm-1": {"Na": 137, "Pa": 112, "Sn": 79, "S": 189}, "debye_temperature_of_the_mean_frequency_K": 290, "widest_gap_cm-1": 10, "branch_groups": [{"branches": 35, "range_cm-1": [0, 310], "kinetic_energy_percent": {"S": 49, "Na": 26, "Sn": 17}}, {"branches": 1, "range_cm-1": [320, 324], "kinetic_energy_percent": {"S": 98}}], "zero_point_energy_meV_per_atom": 28.2, "vibrational_free_energy_meV_per_atom": {"50 K": 27, "100 K": 22, "200 K": 1, "298 K": -32, "600 K": -177, "1000 K": -428}, "vibrational_entropy_J_per_K_mol_atoms": {"50 K": 4.9, "100 K": 13.8, "200 K": 27.6, "298 K": 36.8, "600 K": 53.7, "1000 K": 66.4}, "isochoric_heat_capacity_J_per_K_mol_atoms": {"50 K": 8.6, "100 K": 16.9, "200 K": 22.3, "298 K": 23.7, "600 K": 24.6, "1000 K": 24.8}, "isochoric_specific_heat_at_298_K_J_per_g_K": 0.389, "mean_on_site_force_constant_N_per_m": {"Na": 27, "Pa": 251, "Sn": 58, "S": 76}, "rms_displacement_along_one_axis_at_298_K_Å": {"Na": 0.156, "Pa": 0.085, "Sn": 0.141, "S": 0.116}, "rms_displacement_along_one_axis_at_0_K_Å": {"Na": 0.077, "Pa": 0.031, "Sn": 0.048, "S": 0.058}, "rms_displacement_by_axis_at_298_K_Å": {"Na": {"a": 0.165, "b": 0.155, "c": 0.152}, "Pa": {"a": 0.079, "b": 0.08, "c": 0.094}, "Sn": {"a": 0.15, "b": 0.15, "c": 0.125}, "S": {"a": 0.118, "b": 0.119, "c": 0.111}}}, "ground_state": {"method": "r²SCAN", "program": "dft", "energy_above_hull_meV_per_atom": 19, "magnetic_order": "none"}, "notes_on_the_results": {"notes": ["For the interpolation, each force constant, apart from the dipoles' part, which is summed by Ewald's method, is shared among its pair's periodic images, with weights that fall as the seventh power of their distance, and the shares are then adjusted to meet Born and Huang's conditions of rotational invariance and zero stress. That leaves the modes at the superlattice's own wavevectors as they were calculated.", "The optical frequencies at Γ are without the shift of the longitudinal modes, which takes none above the highest.", "The zone's boundary is listed only where a wave doubles the cell. The softest mode there has 68% of its kinetic energy on Sn and 28% on S. Sn moves furthest.", "The dispersion's lines are in the reciprocal axes of the conventional cell, and run from Γ up to the wave that doubles the primitive cell. A point with * is interpolated, which is least sure for the lowest branches, and can make a real mode imaginary, or an imaginary one real. At ζ = 0 the longitudinal modes have their shift for that direction."]}, "run_times": {"this_property": ["r²SCAN single point (12 atoms, 128 k-points): 12 s on 4 vCPUs (AMD EPYC).", "r²SCAN single point, 98 runs: from 6 s (12 atoms, 128 k-points) to 95 s (24 atoms, 64 k-points) on 16 vCPUs, summing to 33 min.", "r²SCAN DFPT permittivity and Born charges with their ground state (12 atoms, 100 k-points, 144-point k-mesh for the field's response in a reduced basis, 640-point k-mesh for the sum of the electric susceptibility): 3.7 min on 16 vCPUs (Intel Xeon).", "phonopy, phonon spectrum and thermal properties from given force constants (12 atoms): 5 s on 4 vCPUs (AMD EPYC).", "phonopy, phonon spectrum and thermal properties from given force constants (12 atoms): 41 s on 1 vCPU (Intel Xeon).", "phonopy, phonon density of states from given force constants (12 atoms): 16 s on 1 vCPU (Intel Xeon).", "phonopy, phonon dispersion from given force constants (12 atoms): 1 s on 1 vCPU (Intel Xeon).", "Together these used 9.8 vCPU-hours."]}}